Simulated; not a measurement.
{"formula": "Pt2MnAl", "space_group": "P4/mmm", "property": "altermagnetism and spin splitting", "method": {"name": "r²SCAN", "program": "dft", "known_error": "Its classing of a given order agreed with a second analysis for all 137 antiferromagnets in our tests, so it is as sure as the calculated order and structure."}, "notes": ["In the calculated order, spins are opposed in all of the Mn–Mn pairs at 2.85 Å and in none at 4.02 Å. The real crystal's pattern can be another.", "The values leave out spin–orbit coupling.", "The remaining notes are on the crystal's structure and ground state.", "r²SCAN can give a metal moments that are too large, or that the real one lacks, and can choose the wrong order."], "values": {"is_altermagnet": false, "largest_spin_moment_within_a_sphere_μB": 4.1}, "structure": {"cell": {"a": 2.845, "c": 7.172}, "sites": [["Pt", "2g", 0, 0, 0.2649], ["Mn", "1c", 0.5, 0.5, 0], ["Al", "1d", 0.5, 0.5, 0.5]], "relaxed_in": "r²SCAN", "starting_structure": "a calculated one from the Alexandria database"}, "ground_state": {"method": "r²SCAN", "program": "dft", "energy_above_hull_meV_per_atom": 4, "magnetic_order": "antiferromagnetic"}, "notes_on_the_results": {"notes": ["It isn't an altermagnet, since a translation takes one spin's atoms to the other's, which makes the two spins' bands the same at every k-point. None of the orders that were searched is one."]}}